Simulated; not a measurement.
{"formula": "Mg2Ru5B4", "space_group": "Pbam", "property": "Bader charges", "method": {"name": "r²SCAN, with Bader's analysis of the density", "program": "our DFT code", "known_error": "In our tests on over 100 crystals, our DFT code's and VASP's mean charges of an element differed by 0.01 e in the median, and by about 0.3 e at most, in perchlorates, where our DFT code's match a calculation with all the electrons."}, "notes": ["Sites are numbered by element in the order of the structure's list, and are given only where an element's atoms differ by 0.05 e or more.", "A Bader charge is not an oxidation state: in a salt it's usually smaller, and in an alloy it also counts how the atoms share the space.", "Our own script averages the atoms' charges, and gives any maximum of the density on a bond between two like atoms of a non-metal or metalloid to those atoms.", "Electrons between the atoms, as in an electride, count as an atom's unless the density has a maximum there."], "structure": {"cell": {"a": 8.358, "b": 9.993, "c": 2.947}, "sites": [["Mg", "4g", 0.1472, 0.1849, 0], ["Ru", "2b", 0, 0, 0.5], ["Ru", "4h", 0.1056, 0.7376, 0.5], ["Ru", "4h", 0.1554, 0.4521, 0.5], ["B", "4g", 0.0399, 0.5892, 0], ["B", "4g", 0.148, 0.8974, 0]], "relaxed_in": "r²SCAN", "starting_structure": "a measured one from the Crystallography Open Database"}, "values": {"mean_charges_e": {"Mg": 1.63, "Ru": -0.41, "B": -0.3}, "charges_of_unlike_sites_e": {"Ru1": -0.62, "Ru2": -0.66, "Ru3": -0.07, "B1": -0.23, "B2": -0.36}, "mean_basin_volumes_Å3": {"Mg": 4.9, "Ru": 16.3, "B": 8.0}}, "ground_state": {"method": "r²SCAN", "program": "our DFT code", "energy_above_hull_meV_per_atom": 0, "magnetic_order": "none"}, "run_times": {"this_property": ["Our DFT code, r²SCAN single point with Bader charges (22 atoms, 390 k-points): 30 s on 16 vCPUs (AMD EPYC)."]}}